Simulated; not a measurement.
{"material": "β-Al₁.₅In₀.₅O₃/β-In₀.₂₅Ga₁.₇₅O₃ on β-In₀.₂₅Ga₁.₇₅O₃(001)", "family": "junctions of β-Ga₂O₃'s alloys", "design": {"substrate": "beta-In0.25Ga1.75O3", "face": "001", "first": "beta-Al1.5In0.5O3", "second": "beta-In0.25Ga1.75O3"}, "junction": "β-Al₁.₅In₀.₅O₃/β-In₀.₂₅Ga₁.₇₅O₃ on β-In₀.₂₅Ga₁.₇₅O₃(001)", "structure": "β-gallia", "substrate": "β-In₀.₂₅Ga₁.₇₅O₃", "face": "(001)", "method": {"program": "dft", "version": "0.2.0 for most permittivities and relaxations of superlattices", "settings": "PAW at 520 eV. Each layer is relaxed in r²SCAN as a strained bulk crystal. Its band edges are those of a dielectric-dependent hybrid, which is PBE0 with its share of exact exchange set once to the inverse of the layer's electronic permittivity in r²SCAN. r²SCAN adds the shifts from a finer k-mesh and from spin–orbit coupling. The potentials at the atoms of an r²SCAN superlattice line up the two layers, whose middles are held while the interfaces relax, and the barriers are the mean of its two interfaces'."}, "check_against_measurements": {"summary": "The barrier for electrons was compared with 10 measured junctions of β-(Al,Ga)₂O₃ on β-Ga₂O₃ (Bhuiyan et al., 2020, 2021 and 2023; Wakabayashi et al., 2018), each a valence offset from photoemission plus measured gaps, with up to 52% Al, which was rounded to eighths. Its mean error was 0.07 eV in a value and 0.12 eV in a change between two junctions, but nine of the ten come from one laboratory and are uncertain by 0.15 to 0.2 eV, and four are on (100), which isn't offered here since its calculated value depends by up to 0.2 eV on where the alloy's cell is cut. The barrier for holes, on which the type of alignment rests, failed its check, and the face's effect, alloys with In or more Al, other substrates and the gaps are unchecked.", "properties": {"barrier for electrons": {"bar": "met", "least_change_taken_as_resolved": "0.2 eV"}}, "failed": {"barrier for holes": "an error in a change of 0.133 eV, against a bar of 0.06 and 0.125 for predicting no change"}}, "warnings": "An alloy is one small ordered cell, the interfaces are undoped, and the atoms don't vibrate. Whether a layer could be grown, or would relax its strain, separate or take another structure, is untested.", "definitions": "The barrier for electrons is the second layer's conduction edge less the first's, and that for holes is the first's valence edge less the second's. Of the four methods, the last is the result, and the only one that the check against measurements speaks of. The substrate only sets the lattice in the plane. Strain is positive under tension, against a lattice that in an alloy is interpolated linearly between calculated ones.", "barriers_from_the_first_layer_into_the_second_eV": {"r²SCAN": {"electrons": -0.87, "holes": 0.037}, "HSE06": {"electrons": -0.757, "holes": 0.004}, "dielectric-dependent hybrid": {"electrons": -0.929, "holes": -0.326}, "that hybrid with spin–orbit coupling": {"electrons": -0.929, "holes": -0.327}}, "calculated_alignment": "straddling (type I)", "layers": [{"material": "β-Al₁.₅In₀.₅O₃", "is_an_ordered_model_of_an_alloy": true, "strains_along_the_cell_vectors_in_the_plane_percent": [1.25, 1.68], "principal_strains_in_the_plane_percent": [1.25, 1.68], "strain_along_the_growth_percent": -0.09, "mean_bonds_A": {"In–O": 2.154, "Al–O": 1.985, "Al–O in tetrahedra": 1.784}, "electronic_permittivity_r2scan": 3.23, "share_of_exact_exchange": 0.31, "orbitals_of_the_edges_r2scan": {"valence": {"O 2p": 0.968, "Al 3p": 0.022}, "conduction": {"O 2s": 0.28, "O 2p": 0.088, "In 5s": 0.323, "In 5p": 0.018, "Al 3s": 0.283, "Al 3p": 0.008}}, "gap_eV": {"r²SCAN": 3.608, "HSE06": 4.656, "dielectric-dependent hybrid": 5.993, "that hybrid with spin–orbit coupling": 5.995}, "structure_before_relaxing_A": {"symbols": ["O", "O", "O", "O", "O", "O", "O", "O", "O", "O", "O", "O", "In", "Al", "In", "Al", "Al", "Al", "Al", "Al"], "cell": [[12.436, 0.0, 0.0], [0.0, 3.086, 0.0], [-1.28871, 0.0, 5.574914]], "positions": [[1.910182, 0.0, 0.613241], [8.128182, 1.543, 0.613241], [5.837057, 0.0, 1.432753], [12.055057, 1.543, 1.432753], [9.721406, 0.0, 2.436238], [3.503406, 1.543, 2.436238], [1.425884, 0.0, 3.138677], [7.643884, 1.543, 3.138677], [5.310232, 0.0, 4.142161], [-0.907768, 1.543, 4.142161], [9.237108, 0.0, 4.961674], [3.019108, 1.543, 4.961674], [7.803105, 0.0, 1.750523], [1.585105, 1.543, 1.750523], [3.344185, 0.0, 3.824391], [9.562185, 1.543, 3.824391], [11.052574, 0.0, 1.142857], [4.834574, 1.543, 1.142857], [0.094715, 0.0, 4.432057], [6.312715, 1.543, 4.432057]]}, "structure_after_relaxing_A": {"symbols": ["O", "O", "O", "O", "O", "O", "O", "O", "O", "O", "O", "O", "In", "Al", "In", "Al", "Al", "Al", "Al", "Al"], "cell": [[12.436, 0.0, 0.0], [0.0, 3.086, 0.0], [-1.250264, 0.0, 5.618559]], "positions": [[1.686484, -0.0, 0.542227], [8.122346, 1.543, 0.531088], [5.631978, -0.0, 1.44212], [12.025311, 1.543, 1.425431], [9.922594, 0.0, 2.536725], [3.357208, 1.543, 2.20842], [1.263142, -0.0, 3.081834], [7.828528, 1.543, 3.410139], [5.553758, 0.0, 4.176439], [-0.839575, 1.543, 4.193128], [9.499252, 0.0, 5.076333], [3.06339, 1.543, 5.087471], [7.814813, -0.0, 1.871679], [1.439093, 1.543, 1.662561], [3.370923, 0.0, 3.746881], [9.746643, 1.543, 3.955998], [11.153105, 0.0, 1.197282], [4.781085, 1.543, 1.129475], [0.032631, -0.0, 4.421277], [6.404651, 1.543, 4.489084]]}}, {"material": "β-In₀.₂₅Ga₁.₇₅O₃", "is_an_ordered_model_of_an_alloy": true, "strains_along_the_cell_vectors_in_the_plane_percent": [0.0, 0.0], "principal_strains_in_the_plane_percent": [-0.0, 0.0], "strain_along_the_growth_percent": 0.16, "mean_bonds_A": {"In–O": 2.142, "Ga–O": 2.012, "Ga–O in tetrahedra": 1.848}, "electronic_permittivity_r2scan": 3.82, "share_of_exact_exchange": 0.262, "orbitals_of_the_edges_r2scan": {"valence": {"O 2p": 0.982, "Ga 4p": 0.007, "Ga 3d": 0.006}, "conduction": {"O 2s": 0.308, "O 2p": 0.014, "In 5s": 0.106, "Ga 4s": 0.56, "Ga 4p": 0.011}}, "gap_eV": {"r²SCAN": 2.775, "HSE06": 3.904, "dielectric-dependent hybrid": 4.738, "that hybrid with spin–orbit coupling": 4.739}, "structure_before_relaxing_A": {"symbols": ["O", "O", "O", "O", "O", "O", "O", "O", "O", "O", "O", "O", "In", "Ga", "Ga", "Ga", "Ga", "Ga", "Ga", "Ga"], "cell": [[12.436, 0.0, 0.0], [0.0, 3.086, 0.0], [-1.350711, 0.0, 5.703236]], "positions": [[1.903362, 0.0, 0.627356], [8.121362, 1.543, 0.627356], [5.821123, 0.0, 1.465732], [12.039123, 1.543, 1.465732], [9.694311, 0.0, 2.492314], [3.476311, 1.543, 2.492314], [1.390978, 0.0, 3.210922], [7.608978, 1.543, 3.210922], [5.264166, 0.0, 4.237504], [-0.953834, 1.543, 4.237504], [9.181928, 0.0, 5.07588], [2.963928, 1.543, 5.07588], [7.783637, 0.0, 1.790816], [1.565637, 1.543, 1.790816], [3.301653, 0.0, 3.91242], [9.519653, 1.543, 3.91242], [11.039864, 0.0, 1.169163], [4.821864, 1.543, 1.169163], [0.045425, 0.0, 4.534073], [6.263425, 1.543, 4.534073]]}, "structure_after_relaxing_A": {"symbols": ["O", "O", "O", "O", "O", "O", "O", "O", "O", "O", "O", "O", "In", "Ga", "Ga", "Ga", "Ga", "Ga", "Ga", "Ga"], "cell": [[12.436, 0.0, 0.0], [0.0, 3.086, 0.0], [-1.35245, 0.0, 5.712294]], "positions": [[1.896034, 0.0, 0.640287], [8.156104, 1.543, 0.475237], [5.652708, 0.0, 1.379958], [12.076801, 1.543, 1.493839], [9.810449, 0.0, 2.583323], [3.416493, 1.543, 2.471235], [1.381784, 0.0, 3.21877], [7.651691, 1.543, 3.340353], [5.212701, 0.0, 4.175738], [-0.896458, 1.543, 4.297273], [9.311364, 0.0, 5.150811], [2.941379, 1.543, 5.020524], [7.748036, 0.0, 1.809482], [1.537883, 1.543, 1.804517], [3.275783, 0.0, 3.871332], [9.61594, 1.543, 4.005227], [11.103039, 0.0, 1.229887], [4.683987, 1.543, 1.100602], [0.075279, 0.0, 4.566575], [6.184502, 1.543, 4.487974]]}}], "superlattice": {"thicknesses_A": {"β-Al₁.₅In₀.₅O₃": 14.0, "β-In₀.₂₅Ga₁.₇₅O₃": 14.3}, "atoms_held": [1, 4, 7, 10, 13, 16, 19, 21, 23, 25, 26, 28, 31, 34, 37, 39, 41, 44, 46, 48, 51, 53, 54, 56, 58, 60, 63, 66, 69, 72, 75, 78, 80, 82, 85, 88, 91, 93, 95, 98], "structure_before_relaxing_A": {"symbols": ["O", "O", "O", "O", "O", "O", "O", "O", "O", "O", "O", "O", "O", "O", "O", "O", "O", "O", "O", "O", "O", "O", "O", "O", "O", "O", "O", "O", "O", "O", "In", "In", "In", "Al", "Al", "Al", "In", "In", "Al", "Al", "Al", "Al", "Al", "Al", "Al", "Al", "Al", "Al", "Al", "Al", "O", "O", "O", "O", "O", "O", "O", "O", "O", "O", "O", "O", "O", "O", "O", "O", "O", "O", "O", "O", "O", "O", "O", "O", "O", "O", "O", "O", "O", "O", "In", "In", "Ga", "Ga", "Ga", "Ga", "Ga", "Ga", "Ga", "Ga", "Ga", "Ga", "Ga", "Ga", "Ga", "Ga", "Ga", "Ga", "Ga", "Ga"], "cell": [[12.436, 0.0, 0.0], [0.0, 3.086, 0.0], [5.929215, 0.0, 28.327132]], "positions": [[1.686484, 0.0, 0.542227], [12.87222, 0.0, 6.160786], [11.621956, 0.0, 11.779345], [8.122346, 1.543, 0.531088], [6.872082, 1.543, 6.149647], [5.621818, 1.543, 11.768206], [5.631978, 0.0, 1.44212], [4.381714, 0.0, 7.060679], [3.13145, 0.0, 12.679238], [12.025311, 1.543, 1.425431], [10.775047, 1.543, 7.04399], [9.524783, 1.543, 12.662549], [9.922594, 0.0, 2.536725], [8.67233, 0.0, 8.155284], [7.422066, 0.0, 13.773843], [3.357208, 1.543, 2.20842], [2.106944, 1.543, 7.826979], [13.29268, 1.543, 13.445538], [1.263142, 0.0, 3.081834], [12.448878, 0.0, 8.700393], [7.828528, 1.543, 3.410139], [6.578264, 1.543, 9.028698], [5.553758, 0.0, 4.176439], [4.303494, 0.0, 9.794998], [11.596425, 1.543, 4.193128], [10.346161, 1.543, 9.811687], [9.499252, 0.0, 5.076333], [8.248988, 0.0, 10.694892], [3.06339, 1.543, 5.087471], [14.249126, 1.543, 10.70603], [7.814813, 0.0, 1.871679], [6.564549, 0.0, 7.490238], [5.314285, 0.0, 13.108797], [1.439093, 1.543, 1.662561], [12.624829, 1.543, 7.28112], [11.374565, 1.543, 12.899679], [3.370923, 0.0, 3.746881], [2.120659, 0.0, 9.36544], [9.746643, 1.543, 3.955998], [8.496379, 1.543, 9.574557], [11.153105, 0.0, 1.197282], [9.902841, 0.0, 6.815841], [8.652577, 0.0, 12.4344], [4.781085, 1.543, 1.129475], [3.530821, 1.543, 6.748034], [14.716557, 1.543, 12.366593], [12.468631, 0.0, 4.421277], [11.218367, 0.0, 10.039836], [6.404651, 1.543, 4.489084], [5.154387, 1.543, 10.107643], [10.530149, 0.0, 17.542831], [9.177699, 0.0, 23.255125], [4.354219, 1.543, 17.377781], [15.437769, 1.543, 23.090075], [14.286823, 0.0, 18.282502], [12.934373, 0.0, 23.994796], [8.274916, 1.543, 18.396383], [6.922466, 1.543, 24.108677], [6.008564, 0.0, 19.485867], [17.092114, 0.0, 25.198161], [12.050608, 1.543, 19.373779], [10.698158, 1.543, 25.086073], [11.368349, 0.0, 14.40902], [10.015899, 0.0, 20.121314], [8.663449, 0.0, 25.833608], [5.202256, 1.543, 14.530603], [16.285806, 1.543, 20.242897], [14.933356, 1.543, 25.955191], [15.199266, 0.0, 15.365988], [13.846816, 0.0, 21.078282], [12.494366, 0.0, 26.790576], [9.090107, 1.543, 15.487523], [7.737657, 1.543, 21.199817], [6.385207, 1.543, 26.912111], [6.861929, 0.0, 16.341061], [5.509479, 0.0, 22.053355], [16.593029, 0.0, 27.765649], [12.927944, 1.543, 16.210774], [11.575494, 1.543, 21.923068], [10.223044, 1.543, 27.635362], [3.946151, 0.0, 18.712026], [15.029701, 0.0, 24.42432], [10.171998, 1.543, 18.707061], [8.819548, 1.543, 24.419355], [13.262348, 0.0, 15.061582], [11.909898, 0.0, 20.773876], [10.557448, 0.0, 26.48617], [7.166505, 1.543, 15.195477], [5.814055, 1.543, 20.907771], [16.897605, 1.543, 26.620065], [7.301154, 0.0, 18.132431], [5.948704, 0.0, 23.844725], [13.318102, 1.543, 18.003146], [11.965652, 1.543, 23.71544], [10.061844, 0.0, 15.756825], [8.709394, 0.0, 21.469119], [7.356944, 0.0, 27.181413], [3.735067, 1.543, 15.678224], [14.818617, 1.543, 21.390518], [13.466167, 1.543, 27.102812]]}, "structure_after_relaxing_A": {"symbols": ["O", "O", "O", "O", "O", "O", "O", "O", "O", "O", "O", "O", "O", "O", "O", "O", "O", "O", "O", "O", "O", "O", "O", "O", "O", "O", "O", "O", "O", "O", "In", "In", "In", "Al", "Al", "Al", "In", "In", "Al", "Al", "Al", "Al", "Al", "Al", "Al", "Al", "Al", "Al", "Al", "Al", "O", "O", "O", "O", "O", "O", "O", "O", "O", "O", "O", "O", "O", "O", "O", "O", "O", "O", "O", "O", "O", "O", "O", "O", "O", "O", "O", "O", "O", "O", "In", "In", "Ga", "Ga", "Ga", "Ga", "Ga", "Ga", "Ga", "Ga", "Ga", "Ga", "Ga", "Ga", "Ga", "Ga", "Ga", "Ga", "Ga", "Ga"], "cell": [[12.436, 0.0, 0.0], [0.0, 3.086, 0.0], [5.929215, 0.0, 28.327132]], "positions": [[1.745597, 0.0, 0.632224], [12.87222, 0.0, 6.160786], [11.656718, 0.0, 11.789583], [8.086619, 1.543, 0.494584], [6.872082, 1.543, 6.149647], [5.652306, 1.543, 11.741696], [5.597512, -0.0, 1.372116], [4.381714, 0.0, 7.060679], [3.109236, -0.0, 12.655855], [12.040112, 1.543, 1.421677], [10.775047, 1.543, 7.04399], [9.565209, 1.543, 12.710981], [9.909572, -0.0, 2.531869], [8.67233, 0.0, 8.155284], [7.395918, -0.0, 13.738561], [3.376926, 1.543, 2.203776], [2.106944, 1.543, 7.826979], [13.304646, 1.543, 13.566822], [1.273601, 0.0, 3.102346], [12.448878, 0.0, 8.700393], [7.819263, 1.543, 3.390352], [6.578264, 1.543, 9.028698], [5.563567, -0.0, 4.163911], [4.303494, 0.0, 9.794998], [11.594471, 1.543, 4.180337], [10.346161, 1.543, 9.811687], [9.499252, 0.0, 5.076333], [8.274608, 0.0, 10.705626], [3.06339, 1.543, 5.087471], [14.227376, 1.543, 10.71992], [7.787742, -0.0, 1.84206], [6.564549, 0.0, 7.490238], [5.267383, -0.0, 13.058586], [1.452733, 1.543, 1.721191], [12.624829, 1.543, 7.28112], [11.440943, 1.543, 12.925683], [3.401354, 0.0, 3.743697], [2.120659, 0.0, 9.36544], [9.735916, 1.543, 3.950648], [8.496379, 1.543, 9.574557], [11.154216, 0.0, 1.215528], [9.902841, 0.0, 6.815841], [8.683119, 0.0, 12.446576], [4.750039, 1.543, 1.037364], [3.530821, 1.543, 6.748034], [14.673309, 1.543, 12.40529], [12.468631, 0.0, 4.421277], [11.225597, 0.0, 10.049154], [6.404651, 1.543, 4.489084], [5.150574, 1.543, 10.099991], [10.538833, 0.0, 17.538551], [9.177699, 0.0, 23.255125], [4.334172, 1.543, 17.375529], [15.437769, 1.543, 23.090075], [14.286823, 0.0, 18.282502], [12.937599, 0.0, 23.999056], [8.274916, 1.543, 18.396383], [6.928161, 1.543, 24.101083], [6.008564, 0.0, 19.485867], [17.084977, -0.0, 25.200803], [12.050608, 1.543, 19.373779], [10.69581, 1.543, 25.085257], [11.321391, -0.0, 14.32629], [10.015899, 0.0, 20.121314], [8.67032, 0.0, 25.847688], [5.179403, 1.543, 14.566235], [16.285806, 1.543, 20.242897], [14.939099, 1.543, 25.975957], [15.140506, -0.0, 15.369794], [13.846816, 0.0, 21.078282], [12.497181, -0.0, 26.777438], [9.102771, 1.543, 15.505068], [7.737657, 1.543, 21.199817], [6.368843, 1.543, 26.85705], [6.875287, -0.0, 16.325479], [5.509479, 0.0, 22.053355], [16.618194, 0.0, 27.822741], [12.886336, 1.543, 16.179634], [11.575494, 1.543, 21.923068], [10.284794, 1.543, 27.659127], [3.946151, 0.0, 18.712026], [15.038045, 0.0, 24.42721], [10.171998, 1.543, 18.707061], [8.820879, 1.543, 24.414659], [13.191388, -0.0, 15.005177], [11.909898, 0.0, 20.773876], [10.558931, -0.0, 26.484453], [7.193017, 1.543, 15.174761], [5.814055, 1.543, 20.907771], [16.882717, 1.543, 26.649485], [7.302131, -0.0, 18.120577], [5.948704, 0.0, 23.844725], [13.309, 1.543, 17.979668], [11.965652, 1.543, 23.71544], [10.077648, -0.0, 15.744307], [8.709394, 0.0, 21.469119], [7.322935, -0.0, 27.155526], [3.687553, 1.543, 15.689302], [14.818617, 1.543, 21.390518], [13.45731, 1.543, 27.09843]]}}, "run_times": ["r²SCAN relaxation of a strained layer in the DFT code, 2 runs (20 atoms): 28 s each on 16 vCPUs (AMD EPYC).", "r²SCAN bands and permittivity of a strained layer in the DFT code, 2 runs (20 atoms): 64 to 82 s each on 16 vCPUs (AMD EPYC).", "r²SCAN, HSE06, dielectric-dependent hybrid and spin–orbit levels of a strained layer in the DFT code, 2 runs (20 atoms): 82 to 140 s each on 16 vCPUs (Intel Xeon).", "r²SCAN relaxation of the superlattice (100 atoms): 114 s on 16 vCPUs (Intel Xeon)."]}